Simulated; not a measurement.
{"formula": "PdPt7Ge2Bi2", "space_group": "I4/mmm", "property": "plasma frequency and Fermi velocity", "method": {"name": "r²SCAN", "program": "The DFT code and BoltzTraP2 26.3.1", "known_error": "In our tests on 28 metals, its plasma frequencies missed the measured ones by 13% in the median and were mostly too high, most of all in the magnets Fe and FeSn, at 1.7 and 2.6 times the measured."}, "notes": ["BoltzTraP2 interpolated the bands from 11760 irreducible k-points. The sums over the Fermi surface are at 300 K, without spin–orbit coupling. The plasma frequency is Drude's, unscreened. All electrons are taken to have one mean free path λ, which isn't calculated. Correlations that make electrons heavier are left out."], "values": {"plasma_frequency_eV": 4.94, "rms_fermi_velocity_1e5_m_per_s": 6.04, "resistivity_times_mean_free_path_1e-16_ohm_m2": 13.5, "lowest_plasma_frequency_eV": 2.12, "highest_plasma_frequency_eV": 5.86, "resistivity_times_mean_free_path_along_best_axis_1e-16_ohm_m2": 9.83, "resistivity_times_mean_free_path_along_worst_axis_1e-16_ohm_m2": 53.4}, "structure": {"cell": {"a": 3.922, "c": 30.511}, "sites": [["Pd", "2a", 0, 0, 0], ["Pt", "2b", 0, 0, 0.5], ["Pt", "4e", 0, 0, 0.3039], ["Pt", "8g", 0, 0.5, 0.0669], ["Ge", "4e", 0, 0, 0.3833], ["Bi", "4e", 0, 0, 0.2108]], "relaxed_in": "r²SCAN", "starting_structure": "a calculated one from the Alexandria database"}, "ground_state": {"method": "r²SCAN", "program": "dft", "energy_above_hull_meV_per_atom": 77, "magnetic_order": "none"}, "notes_on_the_results": {"notes": ["The plasma frequency is 5.86 eV in the ab plane and 2.12 along c, with a root mean square of 4.94. On their own k-mesh, these sums have 0.50 states per eV and atom at the Fermi level.", "The resistivity times λ is 9.83 × 10⁻¹⁶ Ω m² in the ab plane and 53.4 along c, with a harmonic mean of 13.5."]}, "run_times": {"this_property": ["r²SCAN single point with band energies (12 atoms, 200 k-points, bands at 40 k-points): 31 s on 4 vCPUs (Intel Xeon).", "r²SCAN single point with band energies, 30 runs (12 atoms, 200 k-points): from 12 s (bands at 218 k-points) to 80 s (bands at 840 k-points) on 16 vCPUs, summing to 23 min.", "BoltzTraP2, band interpolation and Boltzmann transport, 5 runs (12 atoms): from 5 s (12 bands, 40 irreducible k-points) to 20 s (13 bands, 1,419 irreducible k-points) on 4 vCPUs (AMD EPYC), summing to 55 s.", "BoltzTraP2, band interpolation and Boltzmann transport, 2 runs (12 atoms, 13 bands): 74 s (4,000 irreducible k-points) and 12 min (11,760 irreducible k-points) on 32 vCPUs.", "Together these used 13 vCPU-hours."]}}